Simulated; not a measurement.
{"formula": "Fe7Ir", "space_group": "P4/mmm", "property": "vacancy", "of": {"defect": "Ir vacancy", "charge": 0}, "method": {"name": "r²SCAN supercell, relaxed in a fixed cell", "program": "dft", "known_error": "In 25 pure metals the vacancy's energy was 0.3 eV from the measured one on average and up to 1.1 eV off; no alloy or metallic compound was checked, and of magnetic compounds only two oxides, whose O vacancies were 0.3 and 0.9 eV too high."}, "notes": ["It is in a ferromagnetic supercell of 64 atoms that repeats every 10.1 Å.", "In the compound the chemical potential of Ir is at most its element's, and wherever it is lower, the vacancy costs less by as much.", "The values leave out spin–orbit coupling.", "The remaining notes are on the crystal's structure and ground state.", "The magnetic orders were compared without spin–orbit coupling, which is strong on Ir, and can change which is lowest.", "r²SCAN can give a metal moments that are too large, or that the real one lacks, and can choose the wrong order."], "structure": {"cell": {"a": 4.107, "c": 5.793}, "sites": [["Fe", "1a", 0, 0, 0], ["Fe", "1b", 0, 0, 0.5], ["Fe", "1c", 0.5, 0.5, 0], ["Fe", "4i", 0, 0.5, 0.2444], ["Ir", "1d", 0.5, 0.5, 0.5]], "relaxed_in": "r²SCAN", "starting_structure": "a calculated one from the Open Quantum Materials Database"}, "values": {"formation_energy_with_its_atom_put_in_its_element_eV": 2.84, "the_same_with_no_atom_moved_eV": 3.52, "element_as": "fcc Ir (space group Fm-3m)", "change_of_net_moment_muB": -0.5}, "ground_state": {"method": "r²SCAN", "program": "dft", "energy_above_hull_meV_per_atom": 0, "magnetic_order": "ferromagnetic"}, "notes_on_the_results": {"notes": ["Relaxing moves the nearest atoms: 14 Fe by between 0.15 Å inwards and 0.05 Å outwards.", "A learned potential (PET-OMat) gave DFT its first guess, and found no other low minimum by pushing the atoms around this vacancy."]}, "run_times": {"this_property": ["The learned potential PET-OMat, relaxations of a supercell with a vacancy (63 atoms, 1 defect position): 29 s on 16 vCPUs (Intel Xeon).", "r²SCAN relaxation in a fixed cell, 2 runs (3×3×3 k-mesh, spin-polarised, 4 steps): 62 s (64 atoms) and 69 s (63 atoms) on 16 vCPUs (Intel Xeon).", "r²SCAN single point, 3 runs (spin-polarised): from 24 s (8 atoms, 1,536 k-points) to 6.5 min (63 atoms, 192 k-points) on 16 vCPUs (Intel Xeon), summing to 7.7 min.", "r²SCAN single point (8 atoms, 216 k-points, spin-polarised): 14 s on 4 vCPUs (Intel Xeon).", "Together these used 2.8 vCPU-hours.", "Its runs, timed or not, include those on the perfect crystal, but not any shared ones behind its element's energy."]}}